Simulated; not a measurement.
{"formula": "MgZrWO6", "space_group": "P4_2nm", "property": "Raman spectrum", "method": {"name": "harmonic modes at Γ, from force constants, Born charges and Raman tensors by perturbation theory in r²SCAN, with Placzek's formula for a powder's areas at 532 nm and 300 K, off resonance", "program": "The DFT code, with our own scripts for the modes, their symmetries and their areas", "known_error": "In our tests on 40 insulators, half of 110 measured Raman lines were met within 1.4%, and nine in ten within 7%; the line of largest area was the one that is measured strongest in 8 of 10 crystals (whose spectra we took from memory), and no efficiency was set against a measured one."}, "notes": ["Strongest means of largest area. Widths aren't calculated, and a narrow line may stand taller.", "Only a few kinds of bond are examined in naming a mode's motion, so it may also stretch others.", "Polar modes are given at their transverse frequencies, with only the Raman area that is scattered within about 15 cm⁻¹ of those. Their longitudinal and oblique waves scatter at other frequencies, and are left out of the lines, the total and the shares.", "Stability away from Γ wasn't calculated.", "The values leave out spin–orbit coupling.", "The remaining notes are on the crystal's structure and ground state.", "The gap in r²SCAN is typically 20 to 30% too narrow, by our tests."], "caution": "Some of these results are doubtful; see the notes after them.", "structure": {"cell": {"a": 4.75, "c": 9.275}, "sites": [["Mg", "2a", 0, 0, 0], ["Zr", "2a", 0, 0, 0.3316], ["W", "2a", 0, 0, 0.667], ["O", "4c", 0.1906, 0.1906, 0.5149], ["O", "4c", 0.1908, 0.1908, 0.8217], ["O", "4c", 0.2126, 0.2126, 0.1691]], "relaxed_in": "r²SCAN", "starting_structure": "a calculated one from the Alexandria database"}, "values": {"lines_allowed_by_symmetry": 34, "strongest_line_cm-1": 860, "strongest_line_percent_of_area": 20, "strongest_line_efficiency_1e-9_per_cm_per_sr": 190, "total_efficiency_1e-9_per_cm_per_sr": 930, "lines": [{"frequency_cm-1": 29, "symmetry": "E", "area_percent_of_strongest": null, "kinetic_energy_and_motion": "W 52%, Zr 47%"}, {"frequency_cm-1": 128, "symmetry": "B1", "area_percent_of_strongest": 2, "kinetic_energy_and_motion": "O 100%"}, {"frequency_cm-1": 138, "symmetry": "B2", "area_percent_of_strongest": 8, "kinetic_energy_and_motion": "W 59%, Zr 25%"}, {"frequency_cm-1": 142, "symmetry": "E", "area_percent_of_strongest": 1, "kinetic_energy_and_motion": "O 35%, Zr 32%, W 23%"}, {"frequency_cm-1": 172, "symmetry": "E", "area_percent_of_strongest": 10, "kinetic_energy_and_motion": "Zr 35%, O 32%, Mg 26%"}, {"frequency_cm-1": 234, "symmetry": "B2", "area_percent_of_strongest": 2, "kinetic_energy_and_motion": "Zr 48%, W 26%, O 21%"}, {"frequency_cm-1": 240, "symmetry": "E", "area_percent_of_strongest": 32, "kinetic_energy_and_motion": "O 62%, W 33%"}, {"frequency_cm-1": 245, "symmetry": "E", "area_percent_of_strongest": 13, "kinetic_energy_and_motion": "O 47%, Zr 29%, Mg 19%"}, {"frequency_cm-1": 261, "symmetry": "A1", "area_percent_of_strongest": 11, "kinetic_energy_and_motion": "Zr 68%, O 26%"}, {"frequency_cm-1": 282, "symmetry": "E", "area_percent_of_strongest": 3, "kinetic_energy_and_motion": "Mg 58%, O 34%"}, {"frequency_cm-1": 293, "symmetry": "E", "area_percent_of_strongest": 5, "kinetic_energy_and_motion": "O 76%, Mg 16%"}, {"frequency_cm-1": 311, "symmetry": "A1", "area_percent_of_strongest": 51, "kinetic_energy_and_motion": "O 54%, W 42%"}, {"frequency_cm-1": 317, "symmetry": "B1", "area_percent_of_strongest": 8, "kinetic_energy_and_motion": "O 100%"}, {"frequency_cm-1": 326, "symmetry": "E", "area_percent_of_strongest": 8, "kinetic_energy_and_motion": "Mg 54%, O 22%"}, {"frequency_cm-1": 365, "symmetry": "A1", "area_percent_of_strongest": 1, "kinetic_energy_and_motion": "Mg 93%"}, {"frequency_cm-1": 365, "symmetry": "B2", "area_percent_of_strongest": "<1", "kinetic_energy_and_motion": "Mg 77%"}, {"frequency_cm-1": 395, "symmetry": "E", "area_percent_of_strongest": 22, "kinetic_energy_and_motion": "O 88%"}, {"frequency_cm-1": 410, "symmetry": "B1", "area_percent_of_strongest": 31, "kinetic_energy_and_motion": "O 100%"}, {"frequency_cm-1": 417, "symmetry": "E", "area_percent_of_strongest": 3, "kinetic_energy_and_motion": "O 94%"}, {"frequency_cm-1": 425, "symmetry": "B2", "area_percent_of_strongest": 2, "kinetic_energy_and_motion": "O 92%"}, {"frequency_cm-1": 452, "symmetry": "E", "area_percent_of_strongest": 23, "kinetic_energy_and_motion": "O 95%"}, {"frequency_cm-1": 467, "symmetry": "A1", "area_percent_of_strongest": 22, "kinetic_energy_and_motion": "O 97%"}, {"frequency_cm-1": 515, "symmetry": "E", "area_percent_of_strongest": 1, "kinetic_energy_and_motion": "O 92%; stretches W–O"}, {"frequency_cm-1": 528, "symmetry": "B2", "area_percent_of_strongest": "<1", "kinetic_energy_and_motion": "O 91%"}, {"frequency_cm-1": 529, "symmetry": "E", "area_percent_of_strongest": 14, "kinetic_energy_and_motion": "O 99%; stretches W–O"}, {"frequency_cm-1": 542, "symmetry": "A1", "area_percent_of_strongest": 32, "kinetic_energy_and_motion": "O 100%"}, {"frequency_cm-1": 598, "symmetry": "B2", "area_percent_of_strongest": 21, "kinetic_energy_and_motion": "O 97%"}, {"frequency_cm-1": 618, "symmetry": "E", "area_percent_of_strongest": 2, "kinetic_energy_and_motion": "O 97%; stretches W–O"}, {"frequency_cm-1": 625, "symmetry": "A1", "area_percent_of_strongest": 22, "kinetic_energy_and_motion": "O 99%; stretches W–O"}, {"frequency_cm-1": 659, "symmetry": "B2", "area_percent_of_strongest": 5, "kinetic_energy_and_motion": "O 89%"}, {"frequency_cm-1": 677, "symmetry": "A1", "area_percent_of_strongest": 34, "kinetic_energy_and_motion": "O 99%; stretches W–O"}, {"frequency_cm-1": 766, "symmetry": "B2", "area_percent_of_strongest": 5, "kinetic_energy_and_motion": "O 90%; stretches W–O"}, {"frequency_cm-1": 860, "symmetry": "A1", "area_percent_of_strongest": 100, "kinetic_energy_and_motion": "O 100%; stretches W–O"}, {"frequency_cm-1": 877, "symmetry": "B2", "area_percent_of_strongest": "<1", "kinetic_energy_and_motion": "O 98%; stretches W–O"}], "optical_modes_by_where_symmetry_allows_them": {"Raman": "3B1 + 9B2", "Raman and infrared": "8A1 + 14E", "neither Raman nor infrared": "3A2"}, "mean_electronic_permittivity": 4.86}, "ground_state": {"method": "r²SCAN", "program": "dft", "energy_above_hull_meV_per_atom": 73, "magnetic_order": "none"}, "notes_on_the_results": {"notes": ["Its lines under 50 cm⁻¹ aren't counted among the strongest, in the shares or in the efficiencies. They lie close to the laser's own line, and their areas go nearly as the inverse square of an unsure frequency. As calculated, and in percent of the strongest line above 50 cm⁻¹, the area is 4 at 29 cm⁻¹.", "In the vibration at 860 cm⁻¹, with the largest move of an atom taken as 0.1 Å, the first-order changes of length include +0.08 to +0.09 Å for W–O (1.91 to 1.93 Å long, and changing most at 1.92), −0.09 to −0.02 Å for Zr–O (2.08 to 2.13 Å long, and changing most at 2.08) and −0.05 to +0.02 Å for Mg–O (2.08 to 2.12 Å long, and changing most at 2.08).", "For the three strongest lines above 50 cm⁻¹, the sites with at least 15% of the kinetic energy are: O2 (41%), O3 (34%) and O1 (26%) in the A1 line at 860 cm⁻¹; W (42%), O1 (24%) and O3 (19%) in the A1 line at 311 cm⁻¹; O1 (78%) and O2 (17%) in the A1 line at 677 cm⁻¹. An element's sites are numbered in the structure's order.", "With a least direct gap of only 2.87 eV in r²SCAN, the Raman strengths are rough, and in our test a gap of 1.2 eV gave ZnO the wrong strongest line. They grow fast as a gap narrows, so any error in the gap shows in them, and a laser of 2.33 eV that is near the real gap, or above it, gives other strengths, by resonance."]}, "run_times": {"this_property": ["r²SCAN DFPT Γ-point phonons, permittivity and Born charges with their ground state (18 atoms, 64 k-points, further k-points of its own for the field's response): 26 s on 16 vCPUs (AMD EPYC).", "r²SCAN DFPT Raman tensors and χ⁽²⁾ with their ground state (18 atoms, 75 k-points, further k-points of its own for the field's response): 76 s on 16 vCPUs (Intel Xeon).", "Together these used 27 vCPU-minutes."]}}